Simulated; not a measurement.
{"material": "amorphous SiO₂/largely crystalline HfO₂ with an oxide layer of Sr", "family": "dipole layers between amorphous silica and largely crystalline hafnia", "design": {"dopant": "Sr", "codopant": null, "share": 50}, "added_cations_1e14_per_cm2": {"Sr": 7.26}, "method": "Learned potentials made this structure. NEP89 quenched the two films, and PET-MAD relaxed them, and then, with every mass set to 25 u, melted the middle of the stack at 5000 K, held it at 3200 K for 4.5 ps, cooled it to 1400 K in 9 ps and then to 100 K, and relaxed it. r²SCAN at 500 eV (PAW, Γ point, dipole correction) then relaxed it for up to 12 steps, towards 0.12 eV/Å. Atoms tagged 0 stayed where the potentials put them, and those tagged 2 moved as one body. The undoped stacks' and crystalline oxides' values were calculated beforehand in the DFT code, with the same PAW files. A threshold shift is the vacuum step of a blank, which is the same stack with a layer of HfO₂, less this stack's.", "check_against_measurements": "This method missed its check: for six elements, differences between mean shifts were 0.32 V off, where 0.25 was allowed and predicting no change gives 0.44. That supports a large change's direction, and not its size. The other quantities are unchecked. Measured with Sr alone, in other stacks: the most negative of five caps of unknown dose (Kirsch et al., Applied Physics Letters, 2008), whose shifts were 0.25 to 0.6 V in size (Sivasubramani et al., VLSI Symposium 2007).", "limits": "There is no silicon channel, gate metal or fixed charge, and the layer was put at the interface by hand. The potentials have no explicit long-range electrostatics. PET-MAD's energies favour large dipoles more than r²SCAN's do, so it probably exaggerates differences between layers. The slab's free faces can set its gap. The melt's height is fixed by an assumed volume for each oxide, which the added thickness mostly repeats.", "note": "This is one small glass. Its step scatters from glass to glass by 0.6 to 1.2 V, depending on the layer, so only the mean of many is a prediction. A state's shares are as the DFT code divides it among the atoms, and another division would give other shares.", "zero_of_the_shifts": "The blank only adds HfO₂ to HfO₂, which should shift nothing, yet its vacuum step lies 0.26 ± 0.05 V from that of the stack with no layer, for an unknown cause. So the zero of these shifts is unsure by about that much, and those from the blank were mostly more negative than the measured ones.", "threshold_shift_of_all_cells_V": {"mean": -1.185, "standard_error": 0.085, "cells": 127, "mean_from_the_stack_with_no_layer": -0.909}, "r2SCAN": {"vacuum_step_hafnia_less_silica_eV": -0.023, "slab_gap_eV": 3.666, "highest_filled_state_shares": {"O": 0.96, "Si": 0.0, "Hf": 0.04, "Sr": 0.0}, "lowest_empty_state_shares": {"O": 0.61, "Si": 0.09, "Hf": 0.04, "Sr": 0.26}, "threshold_shift_V": -1.838, "largest_force_left_eV_per_angstrom": 0.112, "dopants": {"Sr": {"effective_coordination_number": 5.02, "oxygen_bond_angstrom": 2.5, "share_of_its_oxygens_on_Si": 0.79, "share_of_its_oxygens_on_Hf": 0.42}}, "Si_O_Si_bridges": 39, "oxygens_on_one_Si": 19, "O_O_bonds": 0}, "structure_from_the_learned_potentials": {"cell_angstrom": [10.5, 10.5, 29.0], "elements": "O O O O Si O Si O O O O O Si O O Si Si Si O Si Si O O O Si O Si O O Si O O O Si O O O O O Si Si O O Si O O O O O Si Si O O O O O O Si Si O Si O O O Si Si O O Si O O Si O Hf Hf O O O O O O O O O O O O Hf O O Hf Hf O O O Hf Hf O O Hf O Hf Hf O Hf Hf Hf Hf O O Hf O Hf O O O O O O O O O O Hf O O O O Hf Hf Hf Hf O O O O Hf O Hf O O Hf O O Sr O O O Sr O Sr Sr O Sr O O Sr Sr O Sr", "tags": "0100111100100001010001101111000100100000111011001000101111110001101011012121122222111221122212221112111211211122221211112111212221121222222121111111111111111111", "positions_angstrom": [[7.958, 3.794, 7.602], [6.368, 8.712, 9.928], [5.118, 6.359, 5.302], [9.864, 5.05, 6.051], [3.099, 9.115, 9.64], [0.728, 3.079, 9.712], [3.404, 3.78, 11.004], [8.445, 0.613, 12.856], [9.252, 0.925, 7.753], [0.346, 1.408, 5.62], [4.856, 4.394, 11.69], [6.62, 9.999, 7.616], [1.799, 3.466, 8.564], [5.679, 4.941, 7.391], [5.818, 0.955, 5.443], [1.099, 8.54, 11.651], [1.825, 1.175, 6.298], [5.409, 8.459, 11.221], [1.164, 7.209, 6.509], [4.845, 2.131, 5.994], [5.746, 4.946, 5.758], [6.425, 3.472, 9.627], [6.39, 4.942, 13.865], [1.703, 10.051, 6.303], [8.314, 2.27, 13.068], [5.194, 9.716, 12.148], [7.77, 6.815, 11.774], [7.457, 5.12, 11.536], [5.318, 7.782, 7.632], [0.31, 5.913, 7.083], [3.46, 8.271, 5.957], [3.411, 2.216, 11.346], [8.858, 8.914, 8.782], [5.643, 9.071, 8.565], [3.995, 7.972, 10.442], [2.117, 8.838, 8.382], [7.311, 4.863, 5.293], [4.976, 3.59, 5.242], [1.847, 2.175, 7.586], [2.095, 8.552, 6.784], [9.524, 7.572, 9.378], [0.123, 9.57, 12.558], [7.585, 0.858, 9.723], [9.296, 1.217, 6.124], [8.153, 8.732, 11.942], [3.216, 3.883, 9.34], [4.357, 10.012, 8.883], [9.771, 6.56, 8.108], [8.481, 6.779, 10.3], [6.4, 3.652, 8.075], [5.002, 7.804, 6.032], [8.697, 2.614, 5.548], [0.287, 7.842, 10.393], [8.28, 0.032, 5.574], [9.774, 0.086, 10.467], [6.768, 2.696, 12.529], [2.175, 5.063, 18.774], [8.772, 0.051, 9.081], [9.151, 9.978, 11.883], [1.719, 7.496, 12.656], [6.719, 10.214, 5.979], [3.318, 1.574, 5.72], [5.481, 2.404, 7.504], [9.391, 2.983, 12.136], [7.751, 3.888, 17.832], [8.514, 4.124, 6.105], [2.127, 9.637, 10.848], [6.064, 8.851, 5.354], [6.348, 4.309, 12.353], [6.117, 7.222, 12.032], [1.253, 4.799, 7.815], [10.467, 6.046, 16.322], [6.264, 2.416, 21.935], [4.315, 9.383, 19.437], [7.729, 2.413, 23.327], [10.257, 7.733, 20.159], [4.924, 0.74, 20.013], [1.011, 5.916, 21.938], [1.011, 9.42, 21.934], [1.014, 2.419, 21.944], [8.987, 9.429, 21.737], [3.775, 7.67, 23.694], [1.978, 2.376, 19.38], [7.603, 4.81, 19.129], [1.531, 6.357, 16.096], [6.581, 4.161, 23.757], [3.738, 9.43, 21.738], [3.926, 2.471, 19.397], [3.98, 3.167, 17.494], [3.773, 4.168, 23.704], [5.151, 7.664, 22.228], [7.733, 5.913, 23.326], [0.864, 2.63, 13.907], [1.336, 7.668, 23.746], [8.989, 2.417, 21.745], [5.145, 0.666, 22.227], [7.87, 5.983, 14.995], [9.211, 3.077, 17.608], [6.671, 0.671, 15.594], [10.395, 0.669, 22.229], [9.454, 7.241, 15.828], [7.983, 1.132, 16.91], [8.895, 9.369, 19.514], [6.586, 7.664, 23.753], [1.261, 9.348, 19.509], [0.721, 3.633, 18.647], [7.734, 9.417, 23.323], [10.355, 2.768, 15.474], [4.498, 6.08, 17.746], [7.324, 4.885, 16.6], [2.483, 5.916, 23.323], [6.26, 9.415, 21.938], [2.482, 2.417, 23.332], [9.021, 4.168, 23.701], [4.646, 4.219, 20.085], [1.329, 0.666, 23.756], [5.28, 8.95, 17.761], [3.796, 4.681, 15.011], [10.123, 5.641, 17.868], [2.676, 7.883, 19.662], [9.02, 0.665, 23.702], [9.85, 4.899, 15.255], [10.208, 4.37, 20.156], [3.67, 6.06, 19.666], [6.578, 0.666, 23.752], [6.773, 2.614, 17.659], [3.771, 0.669, 23.7], [1.333, 4.17, 23.758], [10.398, 7.669, 22.225], [3.009, 4.812, 16.737], [9.119, 6.029, 19.629], [10.397, 4.165, 22.232], [5.195, 7.526, 20.015], [8.988, 5.919, 21.741], [9.025, 7.67, 23.694], [3.741, 5.914, 21.741], [2.482, 9.42, 23.322], [3.738, 2.421, 21.746], [5.145, 4.162, 22.232], [7.754, 10.446, 18.415], [6.262, 5.912, 21.942], [6.17, 7.268, 17.731], [10.359, 0.233, 20.109], [10.416, 9.144, 18.081], [8.829, 3.401, 9.882], [8.597, 6.604, 13.176], [8.391, 2.691, 14.624], [2.34, 4.672, 11.799], [3.722, 6.129, 13.163], [6.679, 7.407, 15.742], [1.141, 1.642, 11.693], [6.655, 9.417, 14.097], [2.73, 10.292, 18.651], [5.502, 1.376, 10.563], [9.846, 0.859, 16.052], [1.301, 3.577, 16.676], [0.279, 5.035, 12.841], [5.565, 3.031, 15.507], [7.869, 7.583, 18.902], [0.384, 9.191, 15.762]]}, "structure_after_r2SCAN": {"cell_angstrom": [10.5, 10.5, 29.0], "elements": "O O O O Si O Si O O O O O Si O O Si Si Si O Si Si O O O Si O Si O O Si O O O Si O O O O O Si Si O O Si O O O O O Si Si O O O O O O Si Si O Si O O O Si Si O O Si O O Si O Hf Hf O O O O O O O O O O O O Hf O O Hf Hf O O O Hf Hf O O Hf O Hf Hf O Hf Hf Hf Hf O O Hf O Hf O O O O O O O O O O Hf O O O O Hf Hf Hf Hf O O O O Hf O Hf O O Hf O O Sr O O O Sr O Sr Sr O Sr O O Sr Sr O Sr", "tags": "0100111100100001010001101111000100100000111011001000101111110001101011012121122222111221122212221112111211211122221211112111212221121222222121111111111111111111", "positions_angstrom": [[7.958, 3.794, 7.602], [6.37, 8.715, 9.924], [5.118, 6.359, 5.302], [9.864, 5.05, 6.051], [3.109, 9.1, 9.632], [0.727, 3.082, 9.705], [3.39, 3.775, 10.97], [8.407, 0.557, 12.789], [9.252, 0.925, 7.753], [0.346, 1.408, 5.62], [4.844, 4.374, 11.63], [6.62, 9.999, 7.616], [1.799, 3.466, 8.564], [5.679, 4.941, 7.391], [5.818, 0.955, 5.443], [1.109, 8.519, 11.637], [1.825, 1.175, 6.298], [5.4, 8.421, 11.197], [1.164, 7.209, 6.509], [4.845, 2.131, 5.994], [5.746, 4.946, 5.758], [6.426, 3.457, 9.621], [6.345, 4.872, 13.802], [1.703, 10.051, 6.303], [8.279, 2.207, 12.997], [5.166, 9.661, 12.143], [7.775, 6.769, 11.746], [7.442, 5.085, 11.491], [5.318, 7.782, 7.632], [0.31, 5.913, 7.083], [3.46, 8.271, 5.957], [3.389, 2.21, 11.305], [8.858, 8.914, 8.782], [5.643, 9.071, 8.565], [4.0, 7.939, 10.396], [2.117, 8.838, 8.382], [7.311, 4.863, 5.293], [4.976, 3.59, 5.242], [1.847, 2.175, 7.586], [2.095, 8.552, 6.784], [9.518, 7.567, 9.375], [0.122, 9.542, 12.53], [7.586, 0.856, 9.721], [9.296, 1.217, 6.124], [8.179, 8.666, 11.9], [3.22, 3.877, 9.307], [4.357, 10.012, 8.883], [9.771, 6.56, 8.108], [8.484, 6.732, 10.268], [6.4, 3.652, 8.075], [5.002, 7.804, 6.032], [8.697, 2.614, 5.548], [0.291, 7.821, 10.382], [8.28, 0.032, 5.574], [9.784, 0.06, 10.446], [6.747, 2.649, 12.449], [2.08, 4.89, 18.666], [8.773, 0.052, 9.082], [9.15, 9.933, 11.849], [1.747, 7.489, 12.642], [6.719, 10.214, 5.979], [3.318, 1.574, 5.72], [5.481, 2.404, 7.504], [9.371, 2.932, 12.094], [7.67, 3.714, 17.734], [8.514, 4.124, 6.105], [2.138, 9.616, 10.842], [6.064, 8.851, 5.354], [6.327, 4.262, 12.29], [6.12, 7.186, 11.992], [1.253, 4.799, 7.815], [10.415, 5.928, 16.242], [6.126, 2.261, 21.811], [4.156, 9.224, 19.292], [7.591, 2.259, 23.203], [10.13, 7.578, 20.038], [4.776, 0.568, 19.878], [0.873, 5.762, 21.814], [0.874, 9.266, 21.81], [0.876, 2.265, 21.82], [8.849, 9.275, 21.613], [3.637, 7.515, 23.569], [1.904, 2.187, 19.249], [7.518, 4.624, 19.034], [1.48, 6.212, 15.994], [6.443, 4.007, 23.633], [3.6, 9.276, 21.614], [3.845, 2.327, 19.286], [3.919, 3.003, 17.369], [3.636, 4.013, 23.58], [5.013, 7.51, 22.104], [7.596, 5.758, 23.202], [0.85, 2.56, 13.841], [1.198, 7.514, 23.622], [8.852, 2.262, 21.621], [5.007, 0.512, 22.103], [7.828, 5.865, 14.958], [9.134, 2.913, 17.5], [6.64, 0.565, 15.457], [10.257, 0.514, 22.105], [9.425, 7.135, 15.75], [7.932, 0.987, 16.803], [8.762, 9.196, 19.397], [6.449, 7.509, 23.629], [1.122, 9.186, 19.414], [0.641, 3.461, 18.556], [7.596, 9.263, 23.199], [10.304, 2.637, 15.388], [4.393, 5.92, 17.626], [7.259, 4.712, 16.501], [2.346, 5.762, 23.199], [6.123, 9.261, 21.814], [2.344, 2.263, 23.208], [8.883, 4.013, 23.576], [4.547, 4.077, 19.967], [1.192, 0.511, 23.632], [5.12, 8.805, 17.612], [3.73, 4.533, 14.908], [10.053, 5.497, 17.77], [2.549, 7.716, 19.567], [8.883, 0.511, 23.578], [9.791, 4.775, 15.191], [10.107, 4.207, 20.038], [3.554, 5.902, 19.551], [6.44, 0.512, 23.628], [6.697, 2.436, 17.558], [3.634, 0.514, 23.576], [1.195, 4.016, 23.634], [10.261, 7.514, 22.101], [2.946, 4.639, 16.639], [9.019, 5.862, 19.515], [10.26, 4.011, 22.108], [5.081, 7.377, 19.861], [8.85, 5.764, 21.617], [8.888, 7.516, 23.57], [3.603, 5.759, 21.617], [2.345, 9.266, 23.198], [3.601, 2.266, 21.622], [5.008, 4.008, 22.108], [7.643, 10.23, 18.229], [6.124, 5.757, 21.817], [6.037, 7.139, 17.67], [10.22, 0.079, 19.983], [10.284, 8.976, 17.981], [8.834, 3.469, 9.888], [8.582, 6.533, 13.147], [8.338, 2.61, 14.552], [2.339, 4.688, 11.752], [3.742, 6.084, 13.172], [6.615, 7.273, 15.684], [1.125, 1.602, 11.656], [6.676, 9.264, 14.059], [2.571, 10.07, 18.449], [5.49, 1.347, 10.56], [9.803, 0.72, 15.932], [1.235, 3.411, 16.587], [0.294, 4.988, 12.855], [5.506, 2.884, 15.403], [7.748, 7.41, 18.807], [0.414, 9.073, 15.74]]}, "run_times": ["melt and quench of 2 cells with the learned potential PET-MAD, 64 runs (160 atoms): 2,060 to 5,392 s each on 4 vCPUs (AMD EPYC, Intel Xeon).", "r²SCAN relaxation, 127 runs (160 atoms): 83 to 706 s each on 16 vCPUs (AMD EPYC, Intel Xeon).", "HSE06 single point, 4 runs (160 atoms): 406 to 810 s each on 16 vCPUs (AMD EPYC, Intel Xeon)."]}